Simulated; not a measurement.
{"subject": "Si₃Ge with Ga on 1.04% of the Si sites (3.8×10²⁰ cm⁻³)", "series": ["Dopants on 1.04% of the Si sites of Si₃Ge (3.8×10²⁰ cm⁻³)", "Ga on Si in Si₃Ge"], "host": {"name": "Si₃Ge", "space_group": "P-4m2", "conventional_vectors_ang": {"a": [0.0, -3.886, 0.0], "b": [3.886, 0.0, 0.0], "c": [0.0, 0.0, 5.493]}, "about": "Its lattice was relaxed beforehand in our DFT code, with r²SCAN. It's an ordered model of an alloy whose real crystals are usually disordered.", "conduction_edge_at": "M", "valence_edge_at": "Γ"}, "cell": {"about": "One neutral dopant in a periodic cell with the undoped lattice, so the dopants form an ordered array, all of them substitutional, with no pairs, clusters or compensating defects. It doesn't show whether so much can be dissolved, or how much of it would be active in a real sample. In particular, one neutral dopant can't form a negative DX centre by taking another's electron.", "formula": "Ge32Si95Ga", "nearest_dopants_apart_ang": 15.5, "vectors_ang": [[7.771, 7.771, 10.985], [7.771, -7.771, -10.985], [-7.771, 7.771, -10.985]]}, "structure": {"method": "r²SCAN in VASP 6.6.1 (our patched build), on a k-mesh of 3×3×3, through Γ, with our own optimiser. PBEsol first relaxed 12 starts with no symmetry in a cell of 64 atoms: the dopant on each of the 2 distinct sites, and on the best one or two, with its neighbours moved out or in, with a bond broken in either of two ways, and shaken. r²SCAN then relaxed the lowest few there, each with the symmetry that it nearly had, and the best once more with no symmetry and a bond stretched. The lowest, and up to three others that might be lower at this concentration, were then relaxed in this cell. A form with less symmetry is taken only if it's lower by about 0.03 eV. In r²SCAN, a dopant whose valence differs from the replaced atom's began with a moment, and unless one is given lost it, or was lower without it. A hybrid's own relaxation, which wasn't run, might trap a carrier that this leaves free.", "site": "Si 2g, beside 2 Si and 2 Ge", "point_group": "mm2", "keeps_the_site's_symmetry": true, "dopant's_move_ang": 0.02, "bonds_ang": ["Si 2.382", "Si 2.382", "Ge 2.415", "Ge 2.415"], "the_replaced_atom's_bonds_ang": ["Si 2.362", "Si 2.362", "Ge 2.396", "Ge 2.396"], "atoms_near_the_dopant_ang": ["Ga 0.000 0.000 0.000", "Si 1.970 0.000 1.339", "Si -1.970 0.000 1.339", "Ge 0.000 -1.945 -1.431", "Ge 0.000 1.945 -1.431", "Si 1.957 -1.933 2.673", "Si -1.957 1.933 2.673", "Si 1.957 1.933 2.673", "Si -1.957 -1.933 2.673", "Si 0.000 3.880 -0.034", "Si 0.000 -3.881 -0.034", "Si 3.893 0.000 -0.005", "Si -3.893 0.000 -0.004", "Si -1.932 1.952 -2.825", "Si 1.932 -1.952 -2.825", "Si 1.932 1.952 -2.825", "Si -1.932 -1.952 -2.825"], "other_forms": [{"energy_over_it_eV": 0.12, "site": "Si 1c, beside 4 Si", "point_group": "-42m", "keeps_the_site's_symmetry": true, "dopant's_move_ang": 0.0, "bonds_ang": ["Si 2.380", "Si 2.380", "Si 2.380", "Si 2.380"]}], "notes": ["Another site or form lies close, and the other methods might prefer it."]}, "lattice_strain": {"method": "r²SCAN in VASP 6.6.1 (our patched build): the doped cell's stress, less the undoped cell's and corrected for the plane waves' cutoff and the forces left on its atoms, over the host's stiffness. This is the strain that would free the cell, to first order, averaged over the dopant's orientations. It includes the free carriers' own effect. The bands below are at the undoped lattice, and the gap's further change is the undoped host's under this strain, in r²SCAN.", "known_error": "Against measured lattices, for 17 dopants in Si, Ge, diamond, GaAs, GaSb and two oxides, the median error in the strain over the dopants' density was 0.25 Å³, or 9%, with every sign right, which passed our check. In those oxides, Nb's in SrTiO₃ was 1% too large, and Sn's in In₂O₃ 37% too small. It has no layered host.", "mean_linear_strain_percent": 0.035, "by_axis_percent": {"across c": 0.022, "along c": 0.061}, "linear_strain_over_the_dopants'_density_ang3": 0.93, "gap's_further_change_eV": 0.0}, "bands": {"method": "Each method is a self-consistent run in VASP 6.6.1 (our patched build) on the structure above, with a Gaussian smearing of 0.08 eV and no spin–orbit coupling. Our own script unfolds its orbitals by projecting them on the host's Bloch states. A doped cell's band edge is where most of the weight of the host's edge state has gone, so the dopant's own states may lie in the gap beyond it. Where the dopant splits degenerate states, an edge or valley is the mean of those that fold onto one k-point of the cell. Changes are from the same cell with no dopant, and an edge's own shift is against the mean potential at the cores of the host's atoms beyond the dopant's neighbours. A share on an atom is that of the weight within all the atoms' spheres. Carriers count as free where over half of their orbital (or 35%, if that gives a whole number of them) lies on the host's few states nearest the edge, or nearly all on its nearest dozen, and the edge itself holds some. Two filled orbitals that share one such state evenly count as one. The plane waves reach 430 eV, with the PAW files Ga_d_GW, Ge_GW and Si_GW. The undoped host's Fermi surface for that many carriers comes from fine k-meshes of its primitive cell, in the same method, at 0 K, and gives the rigid bands' values. The unfolded band's shift and slope at 4 pairs of k-points then give the values with the dopant, and those with the same carriers in a uniform background in its place. Those points lie away from the array's Bragg planes, on HSE06's surface for the nearest of 0.5, 1, 2 or 3 carriers in the cell. An ordered array also slows an orbital just by mixing in the host's states that it folds nearby, as a random alloy wouldn't. So the slope is divided by that which the same mixture of up to 14 of the nearest would have in the rigid bands. The Fermi level and the edges keep the array's repulsion between those states, except among nearly level ones, whose mean is taken. The optical mass is ne²/ε₀ωp², with ωp unscreened, so a measured plasma edge lies lower by about √ε∞. It has no enhancement by phonons. None of these functionals has the carriers' dynamical screening, which narrows a real doped crystal's gap, and only the hybrid has part of their exchange. The array folds host states near the valence edge onto each other, and the dopant's self-consistent potential mixes them. The scattering potential is the root-mean-square matrix element between those that first become nearly level, about 0.25 eV from the edge and 0.49 Å⁻¹ apart, times the cell's volume. Where a second band is nearly level at the same wavevector, the mean includes the element with it too, which may be zero by symmetry. In the Born approximation the rate of scattering between them goes as its square. It isn't a mobility, and says nothing of scattering between other states. It's left out where the dopant mixes them strongly with further levels.", "known_error": "The masses missed our check against measured plasma energies: for 10 pairs of host and dopant, HSE06's median error was 32%, and the meta-GGAs' 19 to 34%. In HSE06, Mo in In₂O₃ got no mass, and counts as a miss. P in Ge was within 1%, Sn in In₂O₃ about 10% too light, C in GaAs 45% too heavy, and Nb in SrTiO₃ 65% too light. Two labs' masses for Al in ZnO themselves differ by a factor of 1.8. The rise of the absorption edge, or of the Fermi level over the valence edge, missed our check: for 10 donors in oxides and GaN, HSE06's was always above the measured one, by a median of 0.24 eV, or 82%, and the meta-GGAs' by 0.23 to 0.29 eV. It had the right order in 39 of the 41 pairs of one lab's samples that differ by over 0.05 eV. The gap's narrowing by carriers missed our check: for Si in β-Ga₂O₃ and Zn in GaAs, HSE06 gave only about 12% of that inferred from measurements, and the meta-GGAs about 5%. In our tests on F in ZnO and Al in Si, a cutoff of 620 eV with finer grids moved the meta-GGAs' change of gap, Fermi level and mass by at most 1%. For Al in 54 atoms of Si, a finer k-mesh moved HSE06's by 3%, 1% and under 1%. The array's shape matters. For 147 dopants in two shapes of cell, scaled to one concentration, r²SCAN's change of gap differed by a median of 0.012 eV (28% of it), and for one in ten by over 0.04 eV, or more than its own size. Between two shapes of cell, for 120 donors and acceptors in r²SCAN, the dopant's effect on the Fermi level differed by a median of 0.006 eV (2% of its depth), and for one in ten by over 0.04 eV (9%). Its effect on the mass differed by under 4% of the mass for nine in ten.", "r²SCAN, a meta-GGA": {"k_mesh": "4×4×4, shifted off Γ", "spin": "It was run without spin.", "outcome": "Each dopant gives 1 free hole to the host's valence band, or 3.8×10²⁰ cm⁻³.", "undoped_gap_eV": 0.553, "gap_change_eV": -0.047, "conduction_edge": {"shift_eV": 0.029, "weight_kept_percent": 99, "on_the_dopant_percent": 0.5}, "valence_edge": {"shift_eV": 0.076, "weight_kept_percent": 94, "on_the_dopant_percent": 3.1}, "next_valleys": [{"band": "conduction", "at": "0.33 of the way from Γ to Z", "from_the_edge_when_undoped_eV": 0.189, "change_eV": 0.0}], "free_holes": {"with_the_dopant": {"fermi_level_below_the_valence_edge_eV": 0.181, "fermi_level_below_the_conduction_edge_eV": 0.686, "optical_mass_in_electron_masses": 0.326, "unscreened_plasma_energy_eV": 1.26}, "undoped_in_a_uniform_background": {"gap_change_eV": 0.008, "fermi_level_below_the_valence_edge_eV": 0.187, "optical_mass_in_electron_masses": 0.319, "unscreened_plasma_energy_eV": 1.28}, "undoped_with_rigid_bands": {"fermi_level_below_the_valence_edge_eV": 0.187, "optical_mass_in_electron_masses": 0.318, "optical_mass_by_axis": {"across c": 0.319, "along c": 0.317}, "unscreened_plasma_energy_eV": 1.28, "states_at_the_fermi_level_per_eV_cm3": 3.4e+21}, "rigid_bands'_change_with_spin_orbit_coupling": {"fermi_level's_depth_eV": 0.036, "optical_mass_percent": 9}}, "band_at_the_fermi_surface": {"slope_over_the_undoped_band's": 0.98, "at_each_pair_of_k_points": [0.97, 0.98, 0.98, 0.98], "with_only_the_seven_nearest_put_down_to_the_array": 0.98, "with_the_array's_own_slowing": 0.94, "weight_kept_percent": 91, "on_the_dopant_percent": 3.7, "mostly_in_its_shell": "p", "on_the_replaced_atom_when_undoped_percent": 0.7}, "scattering_potential_for_holes_eV_ang3": 59.0}, "TASK, a meta-GGA made for band gaps": {"k_mesh": "4×4×4, shifted off Γ", "spin": "It was run without spin.", "outcome": "Each dopant gives 1 free hole to the host's valence band, or 3.8×10²⁰ cm⁻³.", "undoped_gap_eV": 0.756, "gap_change_eV": -0.05, "conduction_edge": {"shift_eV": 0.032, "weight_kept_percent": 99, "on_the_dopant_percent": 0.5}, "valence_edge": {"shift_eV": 0.082, "weight_kept_percent": 95, "on_the_dopant_percent": 2.9}, "next_valleys": [{"band": "conduction", "at": "0.33 of the way from Γ to Z", "from_the_edge_when_undoped_eV": 0.254, "change_eV": 0.0}], "free_holes": {"with_the_dopant": {"fermi_level_below_the_valence_edge_eV": 0.202, "fermi_level_below_the_conduction_edge_eV": 0.908, "optical_mass_in_electron_masses": 0.297, "unscreened_plasma_energy_eV": 1.32}, "undoped_in_a_uniform_background": {"gap_change_eV": 0.008, "fermi_level_below_the_valence_edge_eV": 0.209, "optical_mass_in_electron_masses": 0.29, "unscreened_plasma_energy_eV": 1.34}, "undoped_with_rigid_bands": {"fermi_level_below_the_valence_edge_eV": 0.209, "optical_mass_in_electron_masses": 0.29, "optical_mass_by_axis": {"across c": 0.291, "along c": 0.289}, "unscreened_plasma_energy_eV": 1.34, "states_at_the_fermi_level_per_eV_cm3": 3e+21}}, "band_at_the_fermi_surface": {"slope_over_the_undoped_band's": 0.98, "at_each_pair_of_k_points": [0.97, 0.98, 0.98, 0.97], "with_only_the_seven_nearest_put_down_to_the_array": 0.98, "with_the_array's_own_slowing": 0.94, "weight_kept_percent": 91, "on_the_dopant_percent": 3.5, "mostly_in_its_shell": "p", "on_the_replaced_atom_when_undoped_percent": 0.7}, "scattering_potential_for_holes_eV_ang3": 59.0}, "LAK, a meta-GGA made for gaps and bonding": {"k_mesh": "4×4×4, shifted off Γ", "spin": "It was run without spin.", "outcome": "Each dopant gives 1 free hole to the host's valence band, or 3.8×10²⁰ cm⁻³.", "undoped_gap_eV": 0.928, "gap_change_eV": -0.056, "conduction_edge": {"shift_eV": 0.029, "weight_kept_percent": 99, "on_the_dopant_percent": 0.4}, "valence_edge": {"shift_eV": 0.086, "weight_kept_percent": 93, "on_the_dopant_percent": 3.5}, "next_valleys": [{"band": "conduction", "at": "0.33 of the way from Γ to Z", "from_the_edge_when_undoped_eV": 0.156, "change_eV": 0.001}], "free_holes": {"with_the_dopant": {"fermi_level_below_the_valence_edge_eV": 0.172, "fermi_level_below_the_conduction_edge_eV": 1.043, "optical_mass_in_electron_masses": 0.347, "unscreened_plasma_energy_eV": 1.22}, "undoped_in_a_uniform_background": {"gap_change_eV": 0.007, "fermi_level_below_the_valence_edge_eV": 0.182, "optical_mass_in_electron_masses": 0.335, "unscreened_plasma_energy_eV": 1.25}, "undoped_with_rigid_bands": {"fermi_level_below_the_valence_edge_eV": 0.182, "optical_mass_in_electron_masses": 0.334, "optical_mass_by_axis": {"across c": 0.335, "along c": 0.333}, "unscreened_plasma_energy_eV": 1.25, "states_at_the_fermi_level_per_eV_cm3": 3.4e+21}}, "band_at_the_fermi_surface": {"slope_over_the_undoped_band's": 0.96, "at_each_pair_of_k_points": [0.96, 0.97, 0.97, 0.96], "with_only_the_seven_nearest_put_down_to_the_array": 0.96, "with_the_array's_own_slowing": 0.91, "weight_kept_percent": 88, "on_the_dopant_percent": 4.4, "mostly_in_its_shell": "p", "on_the_replaced_atom_when_undoped_percent": 0.7}, "scattering_potential_for_holes_eV_ang3": 71.0}, "no_result": {"HSE06": "It wasn't run in this cell."}, "agreement": "The methods agree on the number of free carriers. At the undoped lattice the gap narrows in r²SCAN, TASK and LAK. Against the rigid bands', the optical mass changes by no more than 8% in r²SCAN, TASK and LAK."}, "run_times": ["PBEsol relaxation of a doped cell in VASP, 12 runs (64 atoms): 195 to 438 s each on 8 vCPUs (AMD EPYC, Intel Xeon).", "r²SCAN relaxation of a doped cell in VASP, 5 runs (64 to 128 atoms): 455 to 1,761 s each on 32 vCPUs (AMD EPYC, Intel Xeon).", "r²SCAN bands of the doped cell in VASP (128 atoms): 3,225 s on 32 vCPUs (AMD EPYC).", "r²SCAN stress of the doped cell in VASP (128 atoms): 6,112 s on 32 vCPUs (AMD EPYC).", "r²SCAN stress of the undoped cell in VASP (128 atoms): 2,623 s on 32 vCPUs (AMD EPYC).", "r²SCAN bands of the undoped cell in VASP (128 atoms): 2,513 s on 32 vCPUs (Intel Xeon).", "r²SCAN bands of the undoped cell with carriers in a uniform background in VASP (128 atoms): 2,209 s on 32 vCPUs (AMD EPYC).", "TASK bands of the doped cell in VASP (128 atoms): 3,935 s on 32 vCPUs (AMD EPYC).", "TASK bands of the undoped cell in VASP (128 atoms): 1,999 s on 32 vCPUs (AMD EPYC).", "TASK bands of the undoped cell with carriers in a uniform background in VASP (128 atoms): 3,643 s on 32 vCPUs (AMD EPYC).", "LAK bands of the doped cell in VASP (128 atoms): 3,268 s on 32 vCPUs (Intel Xeon).", "LAK bands of the undoped cell in VASP (128 atoms): 3,319 s on 32 vCPUs (Intel Xeon).", "LAK bands of the undoped cell with carriers in a uniform background in VASP (128 atoms): 2,798 s on 32 vCPUs (Intel Xeon)."]}